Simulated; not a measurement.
{"material": "amorphous SiO₂/largely crystalline HfO₂ with an oxide layer of 75% Al and 25% Y", "family": "dipole layers between amorphous silica and largely crystalline hafnia", "design": {"dopant": "Al", "codopant": "Y", "share": 25}, "added_cations_1e14_per_cm2": {"Al": 5.44, "Y": 1.81}, "method": "Learned potentials made this structure. NEP89 quenched the two films, and PET-MAD relaxed them, and then, with every mass set to 25 u, melted the middle of the stack at 5000 K, held it at 3200 K for 4.5 ps, cooled it to 1400 K in 9 ps and then to 100 K, and relaxed it. r²SCAN at 500 eV (PAW, Γ point, dipole correction) then relaxed it for up to 12 steps, towards 0.12 eV/Å. Atoms tagged 0 stayed where the potentials put them, and those tagged 2 moved as one body. The undoped stacks' and crystalline oxides' values were calculated beforehand in the DFT code, with the same PAW files. A threshold shift is the vacuum step of a blank, which is the same stack with a layer of HfO₂, less this stack's.", "check_against_measurements": "This method missed its check: for six elements, differences between mean shifts were 0.32 V off, where 0.25 was allowed and predicting no change gives 0.44. That supports a large change's direction, and not its size. The other quantities are unchecked. Measured with Al alone, in other stacks: +40 mV for each 10¹⁴/cm² (Suarez-Segovia et al., IEEE Electron Device Letters), and +0.12 V for 0.56 nm of its oxide (Zheng et al., IEEE Transactions on Electron Devices, 2022). Measured with Y alone, in other stacks: −0.14 V for 0.1 nm of its oxide, and −0.22 V for 0.7 nm (Zheng et al., IEEE Transactions on Electron Devices, 2022).", "limits": "There is no silicon channel, gate metal or fixed charge, and the layer was put at the interface by hand. The potentials have no explicit long-range electrostatics. PET-MAD's energies favour large dipoles more than r²SCAN's do, so it probably exaggerates differences between layers. The slab's free faces can set its gap. The melt's height is fixed by an assumed volume for each oxide, which the added thickness mostly repeats.", "note": "This is one small glass. Its step scatters from glass to glass by 0.6 to 1.2 V, depending on the layer, so only the mean of many is a prediction. A state's shares are as the DFT code divides it among the atoms, and another division would give other shares.", "zero_of_the_shifts": "The blank only adds HfO₂ to HfO₂, which should shift nothing, yet its vacuum step lies 0.26 ± 0.05 V from that of the stack with no layer, for an unknown cause. So the zero of these shifts is unsure by about that much, and those from the blank were mostly more negative than the measured ones. This layer's mean shift is negative from the blank and positive from the stack with no layer, so the calculation doesn't show which way it moves a threshold.", "threshold_shift_of_all_cells_V": {"mean": -0.074, "standard_error": 0.081, "cells": 128, "mean_from_the_stack_with_no_layer": 0.19}, "r2SCAN": {"vacuum_step_hafnia_less_silica_eV": -1.419, "slab_gap_eV": 4.113, "highest_filled_state_shares": {"O": 0.94, "Si": 0.01, "Hf": 0.01, "Al": 0.04, "Y": 0.0}, "lowest_empty_state_shares": {"O": 0.39, "Si": 0.0, "Hf": 0.6, "Al": 0.0, "Y": 0.0}, "threshold_shift_V": -0.509, "largest_force_left_eV_per_angstrom": 0.106, "dopants": {"Al": {"effective_coordination_number": 3.96, "oxygen_bond_angstrom": 1.769, "share_of_its_oxygens_on_Si": 0.55, "share_of_its_oxygens_on_Hf": 0.35}, "Y": {"effective_coordination_number": 5.24, "oxygen_bond_angstrom": 2.293, "share_of_its_oxygens_on_Si": 0.45, "share_of_its_oxygens_on_Hf": 0.55}}, "Si_O_Si_bridges": 41, "oxygens_on_one_Si": 15, "O_O_bonds": 0}, "structure_from_the_learned_potentials": {"cell_angstrom": [10.5, 10.5, 29.0], "elements": "O O O O Si O O Si Si Si O O Si O O O O Si Si O O O O O Si Si O Si O O O O O Si Si Si O Si Si Si Si O O O O O O Si O O O O O O O O O O Si Si Si O O Si O O Si O O O Si O O O O O Hf O O Hf O O O O Hf O O O O O O O Hf O Hf O Hf O O Hf O O Hf Hf Hf Hf O Hf Hf O O Hf O O Hf O O O O O O Hf Hf O Hf O O O O O Hf Hf Hf O O Hf O Hf O O Hf O O O O Al O O Al Al O Al O O O O Y O Y O O O Al Al", "tags": "10110100000110001001000101100101011111111000110110010101111011101001000121111222212212211111221112221112111221121212212121112112121222221221122211111111111111111111", "positions_angstrom": [[1.391, 6.518, 12.658], [8.428, 9.501, 7.536], [1.135, 2.608, 9.797], [9.441, 5.535, 13.284], [6.46, 1.243, 6.06], [6.429, 9.739, 12.093], [7.334, 5.438, 5.776], [0.918, 10.482, 6.574], [5.293, 10.36, 8.304], [8.407, 6.592, 6.235], [3.147, 2.494, 6.143], [9.412, 7.122, 15.571], [6.752, 9.979, 10.527], [2.041, 4.934, 6.113], [6.105, 4.55, 8.026], [6.341, 0.931, 7.652], [5.308, 10.38, 9.906], [0.314, 2.493, 8.386], [7.405, 8.448, 8.232], [1.437, 8.136, 10.049], [0.814, 1.424, 7.296], [8.409, 8.034, 5.404], [5.873, 8.886, 7.843], [4.756, 5.378, 10.113], [0.693, 5.272, 6.98], [6.129, 0.386, 13.4], [4.017, 2.772, 12.102], [3.574, 0.929, 6.188], [9.287, 2.164, 8.779], [5.409, 2.85, 9.95], [3.861, 0.274, 7.663], [5.875, 9.272, 14.224], [2.281, 0.068, 5.676], [0.361, 9.126, 9.249], [2.926, 6.743, 13.164], [0.248, 5.459, 12.255], [6.031, 6.953, 11.949], [0.504, 6.834, 9.564], [9.223, 1.196, 10.098], [8.783, 5.846, 14.829], [1.186, 2.281, 15.472], [7.872, 6.982, 7.727], [10.147, 10.115, 5.625], [5.003, 0.852, 5.39], [4.545, 0.674, 13.627], [9.799, 7.875, 9.144], [0.218, 3.897, 7.645], [5.51, 2.853, 11.612], [1.732, 1.39, 12.106], [9.927, 5.966, 6.21], [1.153, 6.205, 8.208], [3.866, 5.555, 12.571], [7.592, 0.254, 5.399], [10.143, 1.957, 15.024], [3.555, 4.084, 8.153], [7.738, 0.708, 10.321], [6.174, 4.304, 12.03], [6.519, 1.788, 12.391], [0.817, 2.475, 11.414], [6.264, 4.364, 6.394], [5.222, 5.601, 11.664], [10.26, 10.445, 9.937], [10.456, 5.802, 10.678], [4.898, 4.13, 9.067], [9.698, 2.005, 11.45], [6.743, 2.852, 5.945], [3.355, 4.049, 6.528], [0.734, 3.9, 12.236], [0.94, 9.397, 7.778], [4.732, 4.597, 5.839], [8.635, 9.6, 5.927], [7.378, 8.665, 9.851], [4.521, 9.465, 21.795], [5.407, 9.877, 18.895], [0.388, 9.248, 16.827], [5.51, 2.268, 18.578], [10.152, 4.443, 17.494], [7.29, 0.718, 23.555], [1.992, 9.463, 21.589], [0.75, 2.465, 23.177], [7.289, 7.721, 23.566], [0.769, 4.418, 19.376], [7.289, 4.214, 23.561], [4.846, 4.219, 23.603], [4.144, 0.873, 18.209], [4.846, 7.713, 23.606], [4.525, 2.467, 21.79], [6.114, 7.438, 19.152], [8.139, 0.68, 19.922], [8.528, 4.084, 19.879], [3.06, 0.707, 19.965], [8.428, 7.659, 20.031], [5.995, 2.466, 23.184], [9.768, 9.464, 21.798], [4.629, 4.154, 18.527], [1.01, 6.054, 17.361], [7.355, 2.513, 19.428], [4.848, 0.718, 23.606], [7.241, 5.974, 21.606], [5.993, 9.465, 23.187], [8.905, 5.942, 18.048], [3.14, 7.818, 19.943], [2.661, 5.299, 16.22], [0.744, 5.966, 23.18], [1.467, 2.459, 19.452], [1.671, 9.468, 19.581], [1.432, 1.103, 16.591], [3.406, 7.715, 22.075], [5.989, 5.966, 23.187], [3.238, 4.434, 19.995], [9.194, 4.447, 15.62], [8.654, 7.717, 22.088], [3.488, 6.075, 18.021], [7.239, 9.467, 21.602], [7.361, 5.812, 19.421], [4.524, 5.967, 21.787], [10.102, 4.219, 23.608], [7.725, 1.681, 17.439], [2.043, 7.718, 23.553], [2.88, 9.611, 17.875], [9.77, 5.969, 21.794], [1.901, 6.075, 19.431], [7.297, 9.258, 19.474], [0.533, 0.553, 19.333], [3.41, 4.216, 22.072], [10.251, 2.591, 18.183], [3.014, 2.644, 18.168], [1.996, 2.468, 21.589], [6.416, 5.046, 17.669], [2.043, 4.212, 23.546], [4.471, 8.046, 18.266], [3.411, 0.716, 22.072], [8.657, 4.218, 22.087], [10.103, 0.717, 23.606], [9.772, 2.469, 21.794], [0.748, 9.463, 23.179], [0.622, 7.786, 19.223], [8.66, 0.717, 22.084], [2.043, 0.713, 23.543], [6.013, 4.276, 19.952], [9.801, 7.699, 17.472], [1.993, 5.972, 21.593], [10.1, 7.714, 23.61], [7.245, 2.471, 21.6], [6.684, 3.144, 15.378], [6.573, 1.541, 16.1], [7.269, 0.846, 14.548], [1.253, 3.792, 16.197], [5.422, 8.301, 12.817], [3.16, 1.666, 13.108], [4.445, 4.424, 16.267], [4.552, 9.619, 15.342], [2.862, 9.654, 15.032], [5.072, 0.603, 16.363], [8.468, 9.198, 17.837], [2.423, 2.37, 14.501], [9.693, 0.639, 17.417], [7.16, 5.768, 14.821], [8.393, 2.808, 14.006], [3.692, 8.112, 12.837], [2.765, 6.493, 14.765], [4.807, 8.226, 16.424], [1.891, 9.915, 16.345], [6.217, 4.748, 15.929]]}, "structure_after_r2SCAN": {"cell_angstrom": [10.5, 10.5, 29.0], "elements": "O O O O Si O O Si Si Si O O Si O O O O Si Si O O O O O Si Si O Si O O O O O Si Si Si O Si Si Si Si O O O O O O Si O O O O O O O O O O Si Si Si O O Si O O Si O O O Si O O O O O Hf O O Hf O O O O Hf O O O O O O O Hf O Hf O Hf O O Hf O O Hf Hf Hf Hf O Hf Hf O O Hf O O Hf O O O O O O Hf Hf O Hf O O O O O Hf Hf Hf O O Hf O Hf O O Hf O O O O Al O O Al Al O Al O O O O Y O Y O O O Al Al", "tags": "10110100000110001001000101100101011111111000110110010101111011101001000121111222212212211111221112221112111221121212212121112112121222221221122211111111111111111111", "positions_angstrom": [[1.437, 6.44, 12.575], [8.428, 9.501, 7.536], [1.127, 2.605, 9.796], [9.417, 5.534, 13.221], [6.46, 1.243, 6.06], [6.432, 9.634, 12.08], [7.334, 5.438, 5.776], [0.918, 10.482, 6.574], [5.293, 10.36, 8.304], [8.407, 6.592, 6.235], [3.147, 2.494, 6.143], [9.227, 7.055, 15.507], [6.748, 9.937, 10.524], [2.041, 4.934, 6.113], [6.105, 4.55, 8.026], [6.341, 0.931, 7.652], [5.308, 10.362, 9.91], [0.314, 2.493, 8.386], [7.405, 8.448, 8.232], [1.436, 8.125, 10.045], [0.814, 1.424, 7.296], [8.409, 8.034, 5.404], [5.873, 8.886, 7.843], [4.772, 5.33, 10.161], [0.693, 5.272, 6.98], [6.081, 0.268, 13.37], [3.983, 2.675, 12.105], [3.574, 0.929, 6.188], [9.287, 2.164, 8.779], [5.362, 2.805, 9.918], [3.861, 0.274, 7.663], [5.839, 9.198, 14.218], [2.281, 0.068, 5.676], [0.368, 9.117, 9.249], [2.948, 6.662, 13.145], [0.237, 5.426, 12.217], [6.12, 6.819, 12.0], [0.498, 6.831, 9.558], [9.214, 1.175, 10.08], [8.644, 5.784, 14.725], [1.036, 2.2, 15.352], [7.872, 6.982, 7.727], [10.147, 10.115, 5.625], [5.003, 0.852, 5.39], [4.478, 0.535, 13.586], [9.797, 7.875, 9.14], [0.218, 3.897, 7.645], [5.459, 2.742, 11.573], [1.683, 1.325, 12.063], [9.927, 5.966, 6.21], [1.153, 6.205, 8.208], [3.931, 5.461, 12.647], [7.592, 0.254, 5.399], [10.017, 1.917, 14.824], [3.555, 4.084, 8.153], [7.739, 0.658, 10.303], [6.181, 4.158, 12.031], [6.448, 1.655, 12.342], [0.789, 2.445, 11.406], [6.264, 4.364, 6.394], [5.27, 5.496, 11.711], [10.266, 10.438, 9.933], [10.442, 5.779, 10.647], [4.898, 4.13, 9.067], [9.665, 1.994, 11.431], [6.743, 2.852, 5.945], [3.355, 4.049, 6.528], [0.719, 3.867, 12.222], [0.94, 9.397, 7.778], [4.732, 4.597, 5.839], [8.635, 9.6, 5.927], [7.369, 8.622, 9.851], [4.299, 9.382, 21.675], [5.197, 9.797, 18.789], [0.224, 9.145, 16.764], [5.314, 2.175, 18.491], [9.988, 4.362, 17.382], [7.068, 0.636, 23.435], [1.77, 9.38, 21.469], [0.528, 2.383, 23.057], [7.067, 7.638, 23.446], [0.591, 4.325, 19.258], [7.067, 4.131, 23.441], [4.624, 4.136, 23.483], [3.958, 0.789, 18.087], [4.624, 7.63, 23.486], [4.303, 2.385, 21.67], [5.938, 7.366, 18.971], [7.928, 0.601, 19.81], [8.329, 4.007, 19.779], [2.852, 0.626, 19.839], [8.223, 7.582, 19.902], [5.773, 2.383, 23.064], [9.546, 9.382, 21.678], [4.447, 4.069, 18.411], [0.843, 5.967, 17.259], [7.16, 2.444, 19.316], [4.626, 0.635, 23.486], [7.019, 5.891, 21.486], [5.771, 9.382, 23.067], [8.738, 5.848, 17.952], [2.949, 7.743, 19.817], [2.497, 5.199, 16.121], [0.522, 5.883, 23.06], [1.275, 2.36, 19.328], [1.476, 9.377, 19.453], [1.204, 1.015, 16.481], [3.184, 7.633, 21.955], [5.767, 5.884, 23.067], [3.052, 4.359, 19.873], [9.024, 4.374, 15.504], [8.432, 7.634, 21.968], [3.319, 5.991, 17.903], [7.017, 9.384, 21.482], [7.171, 5.741, 19.29], [4.302, 5.885, 21.667], [9.88, 4.137, 23.488], [7.552, 1.646, 17.341], [1.821, 7.636, 23.433], [2.685, 9.536, 17.75], [9.548, 5.886, 21.674], [1.717, 5.986, 19.312], [7.083, 9.185, 19.356], [0.33, 0.457, 19.223], [3.188, 4.134, 21.952], [10.071, 2.509, 18.064], [2.821, 2.564, 18.042], [1.774, 2.385, 21.469], [6.26, 4.949, 17.54], [1.821, 4.13, 23.426], [4.276, 7.971, 18.117], [3.189, 0.633, 21.952], [8.435, 4.135, 21.966], [9.881, 0.634, 23.486], [9.55, 2.387, 21.674], [0.526, 9.38, 23.059], [0.428, 7.687, 19.14], [8.438, 0.634, 21.964], [1.821, 0.631, 23.423], [5.817, 4.213, 19.827], [9.594, 7.632, 17.415], [1.771, 5.889, 21.473], [9.878, 7.631, 23.49], [7.023, 2.389, 21.48], [6.503, 3.073, 15.248], [6.41, 1.492, 16.008], [7.192, 0.779, 14.513], [1.074, 3.709, 16.074], [5.488, 8.171, 12.829], [3.096, 1.563, 13.084], [4.282, 4.341, 16.156], [4.369, 9.611, 15.166], [2.667, 9.655, 14.894], [4.911, 0.556, 16.256], [8.271, 9.143, 17.732], [2.343, 2.277, 14.463], [9.505, 0.555, 17.319], [7.015, 5.692, 14.68], [8.243, 2.746, 13.884], [3.75, 8.012, 12.818], [2.686, 6.46, 14.738], [4.57, 8.219, 16.284], [1.699, 9.836, 16.226], [6.05, 4.673, 15.797]]}, "run_times": ["melt and quench of 2 cells with the learned potential PET-MAD, 64 runs (164 atoms): 2,008 to 5,995 s each on 4 vCPUs (AMD EPYC, Intel Xeon).", "r²SCAN relaxation, 128 runs (164 atoms): 88 to 833 s each on 16 vCPUs (AMD EPYC, Intel Xeon).", "HSE06 single point, 4 runs (164 atoms): 411 to 614 s each on 16 vCPUs (AMD EPYC)."]}